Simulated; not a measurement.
{"formula": "RbAg2SbS4", "space_group": "P3_221", "property": "the gap in a hybrid whose exact exchange follows the crystal's screening at every distance", "method": {"name": "a range-separated dielectric-dependent hybrid, starting from the crystal as relaxed in r²SCAN+rVV10", "program": "dft", "run_in": "DD-RSH-CAM with spin–orbit coupling", "in_general": "DD-RSH-CAM (Chen et al., 2018, Phys. Rev. Materials 2, 073803) has full exact exchange at short range, and at long range a share 1/ε∞, by r²SCAN. Elements beyond Ni bring spin–orbit coupling, except beside some lanthanides. Zero-point motion is omitted. On 37 semiconductors without O or Cu, at measured cells, its mean error was 0.16 eV, and plain HSE06's 0.22. Many oxides' gaps are 0.5 to 1 eV too wide. The DFT code gives the permittivity, the screening and the levels. Our own scripts fit the range, and find the band edges, taking levels between the k-mesh's points from a like hybrid of shorter range."}, "structure": {"cell": {"a": 6.617, "c": 16.616}, "sites": [["Rb", "3a", 0.4462, 0, "2/3"], ["Ag", "6c", 0.0952, 0.3912, 0.5719], ["Sb", "3b", 0.2795, 0, "1/6"], ["S", "6c", 0.0189, 0.4969, 0.948], ["S", "6c", 0.0948, 0.7605, 0.5071]], "relaxed_in": "r²SCAN+rVV10", "starting_structure": "a measured one from the Crystallography Open Database"}, "values": {"band_gap_by_DD-RSH-CAM_in_eV": 2.38, "excess_of_the_least_direct_gap_over_the_band_gap_by_DD-RSH-CAM_in_eV": 0.12, "electronic_permittivity_by_r²SCAN": 5.89, "inverse_range_of_the_screening_in_Å⁻¹": 1.2}, "notes_on_the_results": {"notes": ["The DFT code calculated the crystal as relaxed in r²SCAN+rVV10, with no atom moved, and made its orbitals self-consistent in the dielectric-dependent hybrid DD-RSH-CAM. Here its share of exact exchange falls from 100% at short range to 17.0% at long range, and the rest is PBE's. The share is half way down when two electrons are 0.40 Å apart.", "The share at long range is the inverse of the electronic permittivity, which by perturbation theory in r²SCAN is 5.89, the mean of the principal values 5.73, 5.98 and 5.98.", "The inverse range, μ = 1.20 Å⁻¹, is fitted to the screening, as calculated at 1466 wavevectors in the random-phase approximation on r²SCAN's bands.", "Band gap in DD-RSH-CAM, with spin–orbit coupling: 2.38 eV, indirect, from A to Γ. At their nearest, the two edges' k-points lie 0.19 Å⁻¹ apart. The least direct gap is 2.50 eV, at a point near k = (0, 0, 0.09). Without the coupling the band gap is 2.39 eV. The change that the coupling makes was found on a coarser k-mesh. Here k is in the reciprocal axes of the conventional cell."]}, "run_times": {"this_calculation": ["r²SCAN DFPT permittivity and Born charges with their ground state (24 atoms, 50 k-points, further k-points of its own for the field's response): 78 s on 16 vCPUs (AMD EPYC).", "RPA@r²SCAN dielectric matrix at one q-point with its ground state (24 atoms, 4 k-points, 2,628 empty bands, 100 eV screening cutoff): 1.8 min on 16 vCPUs (AMD EPYC).", "DD-RSH-CAM single point (24 atoms, 36 k-points): 93 s on 32 vCPUs (AMD EPYC).", "DD-RSH-CAM single point (24 atoms, 9 k-points): 76 s on 16 vCPUs (AMD EPYC).", "DD-RSH-CAM's screened stand-in single point with band energies (24 atoms, 36 k-points, bands at 4 k-points): 3.1 min on 32 vCPUs (AMD EPYC).", "DD-RSH-CAM's screened stand-in single point with band energies (24 atoms, 9 k-points, bands at 5 k-points): 2.7 min on 16 vCPUs (AMD EPYC).", "r²SCAN+SOC single point with band energies (24 atoms, 9 k-points, with a search for the band edges over many further k-points): 22 s on 16 vCPUs (Intel Xeon).", "DD-RSH-CAM+SOC single point (24 atoms, 9 k-points): 9.1 min on 32 vCPUs (Intel Xeon).", "DD-RSH-CAM's screened stand-in+SOC single point with band energies (24 atoms, 9 k-points, bands at 2 k-points): 11 min on 32 vCPUs (Intel Xeon).", "Together these used 15 vCPU-hours."]}}